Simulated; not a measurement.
{"formula": "Ba7SrTi8O24", "space_group": "I4mm", "property": "relaxed structure and formation energy", "method": {"name": "r²SCAN", "program": "dft", "known_error": "On oxides and halides in our tests, it missed measured formation enthalpies by 0.07 eV per atom and volumes by 1% on average. Its competing phases and elements may have used one too. Put on one zero, their energies agreed within 0.13 meV per atom in nine of ten, but about one magnetic run in fifty ended in another state."}, "notes": ["A learned potential took the relaxation's first steps, and DFT finished it. No distortion of lower symmetry was looked for, except any that an order of spins or orbitals brings, so the crystal may be unstable against one.", "The hull is built from a list of measured and predicted phases of these elements, in the same method. Most of those were relaxed by a learned potential and then loosely by DFT, which in a few left the potential's cell as it was.", "In our tests the cohesive energies of 22 transition metals missed by 0.4 eV per atom on average, and a compound carries its elements' errors in proportion.", "A label such as Ba1 counts that element's sites, in the structure's order.", "The formation energy is relative to bcc Ba, fcc Sr (ferromagnetic in r²SCAN, unlike the real metal; the moments lower that metal by about 8 meV per Sr atom), ω-Ti (lower in r²SCAN than its usual form) and O₂ molecules.", "Our list of phases has no other structure of this formula, so none was compared.", "The gap in r²SCAN is typically 20 to 30% too narrow, by our tests."], "caution": "Some of these results are doubtful; see the notes after them.", "values": {"formation_energy_eV_per_atom": -3.41, "energy_above_hull_meV_per_atom": 4, "cohesive_energy_eV_per_atom": 6.45, "band_gap_eV": 2.24, "density_g_per_cm3": 5.87, "volume_Å3_per_atom": 12.85, "magnetic_order": "none", "dimensions_of_bonding": 3, "is_polar": true, "nearest_neighbours_Å": {"Ti–O": 1.82, "Sr–O": 2.7, "Ba–O": 2.77}, "neighbours": {"Ba1, Ba2, Ba3, Ba4 and Ba5": "12 O at 2.77 to 2.95 Å [BaO₁₂ cuboctahedron]", "Sr": "12 O (4 at 2.70, 4 at 2.76 and 4 at 2.94 Å) [SrO₁₂ cuboctahedron]", "Ti1 and Ti2": "6 O (5 at 1.82 to 2.00 and 1 at 2.24 to 2.29 Å) [TiO₆ octahedron, uneven bonds, angles 84 to 95°]", "O1": "2 Ti at 1.82 and 2.24 Å (178° apart), 1 Sr at 2.76 Å and 3 Ba (2 at 2.81 and 1 at 2.86 Å)", "O2": "2 Ti at 1.83 and 2.29 Å (180° apart) and 4 Ba (1 at 2.80 and 3 at 2.81 Å)", "O3 and O4": "2 Ti at 1.97 to 1.98 Å (170° apart), 1 Sr at 2.70 to 2.94 Å and 3 Ba at 2.79 to 2.95 Å", "O5 and O6": "2 Ti at 2.00 Å (171 to 172° apart) and 4 Ba at 2.77 to 2.91 Å"}, "shortest_distances_of_other_pairs_Å": {"Ba–Ti": 3.42, "Sr–Ti": 3.44, "Ti–Ti": 3.94, "Ba–Ba": 3.96, "Ba–Sr": 3.96}, "lowest_mixture_of_other_formulas": [{"formula": "BaTiO3", "space_group": "R3m", "share_of_atoms": 0.875, "formation_energy_eV_per_atom": -3.408, "structure_is_from": "the Materials Project"}, {"formula": "SrTiO3", "space_group": "I4/mcm", "share_of_atoms": 0.125, "formation_energy_eV_per_atom": -3.454, "structure_is_from": "the Materials Project"}], "energy_above_that_mixture_meV_per_atom": 4}, "structure": {"cell": {"a": 7.928, "c": 16.353}, "sites": [["Ba", "2a", 0, 0, 0], ["Ba", "2a", 0, 0, 0.2486], ["Ba", "2a", 0, 0, 0.4981], ["Ba", "4b", 0, 0.5, 0.2488], ["Ba", "4b", 0, 0.5, 0.499], ["Sr", "2a", 0, 0, 0.7528], ["Ti", "8c", 0.2482, 0.2482, 0.6292], ["Ti", "8c", 0.2489, 0.2489, 0.8774], ["O", "8c", 0.2455, 0.2455, 0.7406], ["O", "8c", 0.2494, 0.2494, 0.9894], ["O", "8d", 0.2466, 0, 0.8671], ["O", "8d", 0.2481, 0, 0.6189], ["O", "8d", 0.251, 0, 0.1201], ["O", "8d", 0.2511, 0, 0.3679]], "relaxed_in": "r²SCAN", "before_relaxation": {"source": "an ordered model of a disordered alloy, made by putting other elements into a structure from the Materials Project or the Crystallography Open Database and relaxing it with the learned potential PET-OMat", "space_group": "I4mm", "cell": {"a": 7.976, "c": 16.847}, "sites": [["Ba", "2a", 0, 0, 0], ["Ba", "2a", 0, 0, 0.248], ["Ba", "2a", 0, 0, 0.4977], ["Ba", "4b", 0, 0.5, 0.2481], ["Ba", "4b", 0, 0.5, 0.4987], ["Sr", "2a", 0, 0, 0.7552], ["Ti", "8c", 0.2479, 0.2479, 0.6291], ["Ti", "8c", 0.249, 0.249, 0.8769], ["O", "8c", 0.2448, 0.2448, 0.7369], ["O", "8c", 0.2488, 0.2488, 0.9851], ["O", "8d", 0.2465, 0, 0.864], ["O", "8d", 0.2486, 0, 0.6157], ["O", "8d", 0.251, 0, 0.118], ["O", "8d", 0.2511, 0, 0.3654]]}}, "notes_on_the_results": {"notes": ["Through their 12 O, Ba1 and Ba3 each share faces with 5 Ba, 1 Sr and 8 Ti, and corners with 12 Ba. Through their 12 O, Ba2 and Ba5 each share faces with 6 Ba and 8 Ti, and corners with 8 Ba and 4 Sr. Through its 12 O, Ba4 shares faces with 4 Ba, 2 Sr and 8 Ti, and corners with 12 Ba. Through its 12 O, Sr shares faces with 6 Ba and 8 Ti, and corners with 12 Ba. Through its 6 O, each Ti shares faces with 7 Ba and 1 Sr, and corners with 6 Ti (Ti–O–Ti 170 to 180°).", "No moments survive from a start with parallel spins.", "Whether the band gap is direct is left open, since the calculated cell is nearly 8 copies of a smaller one, whose bands it folds together."]}, "run_times": {"relaxation_and_ground_state": ["The learned potential PET-MAD, first guess at the structure, which DFT may not use (40 atoms): 15 s on 4 vCPUs (Intel Xeon).", "r²SCAN single point (40 atoms, 16 k-points, spin-polarised): 37 s on 4 vCPUs (AMD EPYC).", "r²SCAN single point (40 atoms, 75 k-points): 19 s on 16 vCPUs (AMD EPYC).", "r²SCAN relaxation (40 atoms, 16 k-points, 5 steps): 14 s on 16 vCPUs (AMD EPYC).", "r²SCAN single point with band energies, 2 runs (40 atoms, 16 k-points): 14 s (bands at 13 k-points) and 19 s (bands at 40 k-points) on 16 vCPUs (AMD EPYC).", "r²SCAN single point with band energies, 2 runs (40 atoms, 16 k-points, bands at 5 k-points): 24 to 26 s each on 4 vCPUs (AMD EPYC).", "Together these used 24 vCPU-minutes."]}}